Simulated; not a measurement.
{"formula": "C25H31O2Rh", "space_group": "P1", "property": "effective masses", "method": {"name": "r²SCAN+rVV10 without spin–orbit coupling or phonons, as the bare bands' conductivity masses, averaged over each edge's carriers at 300 K", "program": "The DFT code and BoltzTraP2 26.3.1"}, "notes": ["A carrier's mass is the harmonic mean over directions.", "The distance to the next band is the least at one k-point, among the states within 0.1 eV of the edge.", "A density-of-states mass gives the effective density of states at 300 K, and can lie under the conductivity mass where a band isn't parabolic.", "Values are capped at 50 mₑ. A heavier mass is only rough, and the interpolation's noise can make it far too light.", "Coordinates of k are in the reciprocal axes of the conventional cell.", "The remaining notes are on the crystal's structure and ground state.", "In a crystal of molecules, the gap in r²SCAN+rVV10 was typically 35 to 45% narrower than by G₀W₀ in our tests."], "structure": {"cell": {"a": 6.205, "b": 8.365, "c": 10.034, "alpha": 72.69, "beta": 84.49, "gamma": 89.39}, "sites": [["Rh", "1a", -0.0039, -0.0017, 0.0025], ["H", "1a", 0.05, 0.0491, 0.3679], ["H", "1a", 0.1211, 0.2738, 0.1675], ["H", "1a", 0.0928, 0.7173, 0.7012], ["H", "1a", 0.1394, 0.8495, 0.2479], ["H", "1a", 0.2096, 0.6689, 0.5506], ["H", "1a", 0.1906, 0.5138, 0.7143], ["H", "1a", 0.2286, 0.5934, 0.219], ["H", "1a", 0.2712, 0.4767, 0.966], ["H", "1a", 0.3865, 0.0672, 0.0847], ["H", "1a", 0.4761, 0.5323, 0.0547], ["H", "1a", 0.4701, 0.9505, 0.5225], ["H", "1a", 0.56, 0.2092, 0.5067], ["H", "1a", 0.5092, 0.7969, 0.13], ["H", "1a", 0.5455, 0.4317, 0.9259], ["H", "1a", 0.5307, 0.1157, 0.2099], ["H", "1a", 0.5631, 0.4372, 0.2856], ["H", "1a", 0.5182, 0.818, 0.2979], ["H", "1a", 0.5747, 0.4667, 0.6706], ["H", "1a", 0.6033, 0.6311, 0.5128], ["H", "1a", 0.6679, 0.1803, 0.9066], ["H", "1a", 0.7113, 0.8307, 0.914], ["H", "1a", 0.7378, 0.0357, 0.692], ["H", "1a", 0.7779, 0.6222, 0.6436], ["H", "1a", 0.8191, 0.6817, 0.8361], ["H", "1a", 0.8402, 0.8867, 0.6113], ["H", "1a", 0.7758, 0.0317, 0.3464], ["H", "1a", 0.8545, 0.3172, 0.216], ["H", "1a", 0.8677, 0.7049, 0.1696], ["H", "1a", 0.8913, 0.299, 0.6059], ["H", "1a", 0.8933, 0.5262, 0.3825], ["H", "1a", 0.9754, 0.3221, 0.9488], ["C", "1a", 0.0361, 0.3271, 0.5331], ["C", "1a", 0.0384, 0.455, 0.4083], ["C", "1a", 0.2064, 0.1018, 0.7073], ["C", "1a", 0.2214, 0.2334, 0.5694], ["C", "1a", 0.2209, 0.6476, 0.6627], ["C", "1a", 0.2273, 0.4943, 0.3176], ["C", "1a", 0.3115, 0.8249, 0.8616], ["C", "1a", 0.3216, 0.9535, 0.7319], ["C", "1a", 0.4116, 0.2746, 0.4787], ["C", "1a", 0.4138, 0.4049, 0.3542], ["C", "1a", 0.4379, 0.5235, 0.9531], ["C", "1a", 0.4439, 0.7009, 0.687], ["C", "1a", 0.4676, 0.6909, 0.8428], ["C", "1a", 0.4837, 0.8937, 0.6343], ["C", "1a", 0.5439, 0.0535, 0.1277], ["C", "1a", 0.5898, 0.8661, 0.1885], ["C", "1a", 0.6117, 0.6007, 0.626], ["C", "1a", 0.6945, 0.7764, 0.8288], ["C", "1a", 0.7094, 0.9109, 0.6835], ["C", "1a", 0.7173, 0.1409, 0.0127], ["C", "1a", 0.8289, 0.829, 0.1785], ["C", "1a", 0.8994, 0.2231, 0.0372], ["C", "1a", 0.9547, 0.2267, 0.1793], ["C", "1a", 0.9374, 0.0531, 0.2896], ["C", "1a", 0.9884, 0.9138, 0.2235], ["O", "1a", 0.0706, 0.1367, 0.7995], ["O", "1a", 0.2046, 0.8127, 0.9785]], "relaxed_in": "r²SCAN+rVV10", "starting_structure": "a measured one from the Crystallography Open Database"}, "values": {"electron_mass_mₑ": 18, "electron_masses_by_direction_mₑ": {"at 2° from [01−1]": 6.6, "at 19° from the normal to the bc plane": "over 50", "at 11° from [111]": "over 50"}, "electron_density_of_states_mass_mₑ": 18, "effective_density_of_conduction_states_at_300_K_per_cm3": 1.9e+21, "conduction_bottom_at": "zone-boundary point k = (0.5, 0, 0)", "distance_to_the_next_conduction_band_eV": 0.92, "hole_mass_mₑ": "over 50", "hole_masses_by_direction_mₑ": {"at 4° from a": "over 50", "at 10° from the normal to the ac plane": "over 50", "at 11° from c": "over 50"}, "hole_density_of_states_mass_mₑ": 24, "effective_density_of_valence_states_at_300_K_per_cm3": 2.9e+21, "valence_top_at": "zone-boundary point k = (0, 0, 0.5)", "distance_to_the_next_valence_band_eV": 0.54}, "ground_state": {"method": "r²SCAN+rVV10", "program": "dft", "energy_above_hull_meV_per_atom": 138, "magnetic_order": "none"}, "notes_on_the_results": {"notes": ["The conduction band comes within 0.02 eV of its bottom at Γ too.", "Electrons, whose edge lies at the zone-boundary point k = (0.5, 0, 0): 6.62 mₑ at 2° from [01−1], 69 at 19° from the normal to the bc plane and 280 at 11° from [111], with a harmonic mean of 17.7. Their band comes within 0.02 eV of that edge at Γ, where the gap counts as direct. Their density-of-states mass, with all bands and valleys, is 17.7 mₑ. At the edge's own wavevector, the next band lies 1.10 eV higher. Among the states within 0.1 eV of the edge, that vertical distance falls to about 0.92 eV.", "The valence band comes within 0.02 eV of its top at Γ too.", "Holes, whose edge lies at the zone-boundary point k = (0, 0, 0.5): 450 mₑ at 4° from a, 1500 at 10° from the normal to the ac plane and 2400 at 11° from c, with a harmonic mean of 910. Their band comes within 0.02 eV of that edge at Γ, where the gap counts as direct. Their density-of-states mass, with all bands and valleys, is 23.8 mₑ. At the edge's own wavevector, the next band lies 0.54 eV lower. Among the states within 0.1 eV of the edge, that vertical distance is no smaller.", "The remaining notes are on the crystal's structure and ground state.", "Its volume ends 7% smaller than in the measured structure from which it began. The calculation leaves out thermal and zero-point expansion."], "on_the_method": {"known_error": "We have no test on crystals of molecules or on bands as narrow as its electrons' and holes', whose masses depend strongly on the functional, and whose real carriers often hop as small polarons."}}, "run_times": {"this_property": ["r²SCAN+rVV10 single point with band energies, 5 runs (59 atoms, 24 k-points): from 12 s (bands at 1 k-point) to 85 s (bands at 320 k-points) on 16 vCPUs, summing to 4.0 min.", "BoltzTraP2, band interpolation and Boltzmann transport (59 atoms, 2 bands, 252 irreducible k-points): 2 s on 4 vCPUs (Intel Xeon).", "Together these used 63 vCPU-minutes."]}}